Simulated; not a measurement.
{"material": "amorphous SiO₂/largely crystalline HfO₂ with an oxide layer of 50% Ce and 50% Mg", "family": "dipole layers between amorphous silica and largely crystalline hafnia", "design": {"dopant": "Ce", "codopant": "Mg", "share": 50}, "added_cations_1e14_per_cm2": {"Ce": 3.63, "Mg": 3.63}, "method": "Learned potentials made this structure. NEP89 quenched the two films, and PET-MAD relaxed them, and then, with every mass set to 25 u, melted the middle of the stack at 5000 K, held it at 3200 K for 4.5 ps, cooled it to 1400 K in 9 ps and then to 100 K, and relaxed it. r²SCAN at 500 eV (PAW, Γ point, dipole correction) then relaxed it for up to 12 steps, towards 0.12 eV/Å. Atoms tagged 0 stayed where the potentials put them, and those tagged 2 moved as one body. The undoped stacks' and crystalline oxides' values were calculated beforehand in the DFT code, with the same PAW files. A threshold shift is the vacuum step of a blank, which is the same stack with a layer of HfO₂, less this stack's.", "check_against_measurements": "This method missed its check: for six elements, differences between mean shifts were 0.32 V off, where 0.25 was allowed and predicting no change gives 0.44. That supports a large change's direction, and not its size. The other quantities are unchecked. No measured shift was compared for Ce.", "limits": "There is no silicon channel, gate metal or fixed charge, and the layer was put at the interface by hand. The potentials have no explicit long-range electrostatics. PET-MAD's energies favour large dipoles more than r²SCAN's do, so it probably exaggerates differences between layers. The slab's free faces can set its gap. The melt's height is fixed by an assumed volume for each oxide, which the added thickness mostly repeats.", "note": "This is one small glass. Its step scatters from glass to glass by 0.6 to 1.2 V, depending on the layer, so only the mean of many is a prediction. A state's shares are as the DFT code divides it among the atoms, and another division would give other shares.", "zero_of_the_shifts": "The blank only adds HfO₂ to HfO₂, which should shift nothing, yet its vacuum step lies 0.26 ± 0.05 V from that of the stack with no layer, for an unknown cause. So the zero of these shifts is unsure by about that much, and those from the blank were mostly more negative than the measured ones.", "threshold_shift_of_all_cells_V": {"mean": -0.422, "standard_error": 0.064, "cells": 125, "mean_from_the_stack_with_no_layer": -0.147}, "r2SCAN": {"vacuum_step_hafnia_less_silica_eV": -0.244, "slab_gap_eV": 1.085, "highest_filled_state_shares": {"O": 0.95, "Si": 0.0, "Hf": 0.05, "Mg": 0.0, "Ce": 0.0}, "lowest_empty_state_shares": {"O": 0.03, "Si": 0.0, "Hf": 0.0, "Mg": 0.0, "Ce": 0.97}, "threshold_shift_V": -1.326, "largest_force_left_eV_per_angstrom": 0.091, "dopants": {"Ce": {"effective_coordination_number": 3.97, "oxygen_bond_angstrom": 2.161, "share_of_its_oxygens_on_Si": 0.18, "share_of_its_oxygens_on_Hf": 0.76}, "Mg": {"effective_coordination_number": 4.17, "oxygen_bond_angstrom": 2.017, "share_of_its_oxygens_on_Si": 0.53, "share_of_its_oxygens_on_Hf": 0.59}}, "Si_O_Si_bridges": 43, "oxygens_on_one_Si": 10, "O_O_bonds": 0}, "structure_from_the_learned_potentials": {"cell_angstrom": [10.5, 10.5, 29.0], "elements": "O Si Si O O Si Si O O Si O O O O O O Si Si O O O O O Si O O O O O Si O O Si Si Si O O O O O Si O Si O O Si O Si O O O O O O Si Si Si O Si O Si O O O O O Si Si Si O O O O O O O Hf O O Hf Hf O Hf O Hf O O Hf O O O Hf O O Hf O Hf O O Hf O O O O Hf O O O Hf Hf O O O Hf O Hf O Hf O O O Hf O Hf O Hf O O O Hf O O Hf O O Hf O Hf O O O Hf O O O Mg O Mg O O O Ce O Mg O Ce Mg O O O Ce O O Ce", "tags": "01110110100100100000110011110000010110001101001101000110001101001101100012212112121121211212222111121122221221122221211121122112121112212211212211111111111111111111", "positions_angstrom": [[3.617, 1.126, 7.571], [9.874, 2.974, 11.113], [7.139, 2.009, 11.125], [7.656, 0.894, 10.072], [2.63, 7.328, 5.745], [7.596, 6.785, 11.769], [2.915, 1.856, 11.667], [6.095, 4.151, 5.982], [9.97, 0.766, 13.853], [1.507, 3.139, 6.367], [9.418, 0.23, 6.198], [1.891, 8.218, 10.202], [2.141, 4.634, 6.128], [0.182, 6.115, 6.19], [5.984, 2.932, 10.399], [10.441, 2.784, 6.035], [6.279, 2.517, 6.172], [1.749, 6.162, 6.521], [7.219, 9.412, 7.05], [8.988, 1.961, 8.121], [1.639, 1.13, 12.354], [10.229, 4.2, 10.147], [2.459, 2.173, 5.471], [8.832, 9.543, 7.151], [3.72, 5.707, 13.146], [5.948, 6.898, 11.362], [8.03, 9.276, 14.808], [8.096, 6.606, 13.258], [9.32, 8.074, 6.755], [2.61, 7.685, 8.84], [4.846, 8.746, 6.511], [6.202, 2.205, 7.771], [6.778, 5.261, 6.972], [0.61, 1.775, 13.389], [9.443, 6.507, 7.126], [10.151, 1.545, 10.385], [6.667, 1.257, 12.427], [1.699, 2.822, 7.962], [9.465, 6.393, 8.758], [7.808, 2.2, 5.72], [3.231, 7.157, 13.706], [7.834, 8.279, 11.087], [3.26, 8.761, 6.288], [1.816, 7.364, 12.829], [5.09, 1.649, 5.455], [9.194, 1.832, 6.496], [2.835, 1.651, 10.046], [0.953, 7.919, 11.514], [9.324, 9.931, 8.65], [8.158, 5.599, 10.828], [3.969, 6.852, 9.154], [2.619, 8.9, 7.766], [6.53, 4.688, 8.472], [9.345, 5.756, 18.932], [5.422, 0.224, 12.658], [3.077, 2.262, 8.598], [6.088, 8.315, 7.418], [6.265, 6.781, 6.927], [9.649, 5.722, 10.192], [3.018, 3.386, 12.08], [3.602, 1.123, 5.94], [8.32, 3.008, 11.56], [8.343, 5.433, 6.627], [1.749, 6.509, 8.128], [10.495, 6.596, 11.22], [4.209, 8.382, 13.647], [5.746, 3.326, 8.849], [9.095, 0.886, 9.324], [6.247, 8.408, 10.638], [5.972, 8.356, 9.05], [3.092, 10.142, 5.438], [4.138, 3.494, 8.698], [1.237, 2.114, 14.865], [0.213, 7.91, 21.539], [0.261, 9.662, 23.494], [6.695, 5.897, 15.446], [1.627, 9.66, 22.019], [0.014, 9.096, 11.919], [6.743, 2.604, 19.956], [6.876, 2.653, 22.037], [2.578, 9.51, 18.144], [5.465, 0.908, 21.549], [0.805, 7.283, 15.696], [9.354, 9.753, 19.323], [9.468, 4.404, 23.129], [5.903, 9.132, 16.316], [8.32, 9.657, 23.559], [0.231, 4.444, 19.387], [1.221, 6.13, 19.926], [7.987, 4.403, 21.75], [1.491, 2.589, 19.902], [6.876, 6.154, 22.037], [3.063, 9.658, 23.553], [8.322, 6.157, 23.559], [1.627, 2.659, 22.016], [6.394, 9.703, 19.865], [5.892, 7.875, 19.138], [9.556, 3.735, 16.162], [1.018, 8.054, 17.54], [6.879, 9.655, 22.033], [2.542, 9.984, 16.161], [1.465, 9.764, 19.842], [5.506, 2.653, 23.51], [5.46, 4.403, 21.551], [1.626, 6.16, 22.019], [2.742, 7.91, 21.735], [4.078, 8.363, 18.55], [7.99, 7.905, 21.746], [9.466, 7.906, 23.129], [5.902, 4.414, 19.388], [5.002, 5.77, 18.018], [5.462, 7.899, 21.55], [8.321, 2.653, 23.562], [9.468, 0.907, 23.128], [5.507, 6.152, 23.51], [7.369, 7.733, 15.998], [0.21, 4.408, 21.537], [7.029, 0.33, 15.656], [6.726, 1.027, 17.636], [0.317, 9.007, 14.941], [0.263, 2.659, 23.494], [0.521, 0.334, 15.817], [7.525, 7.796, 17.955], [4.209, 4.407, 23.131], [5.505, 9.656, 23.5], [2.7, 2.545, 18.195], [6.646, 6.189, 19.998], [2.744, 0.908, 21.733], [1.352, 4.083, 17.776], [4.209, 7.906, 23.131], [9.481, 2.573, 18.926], [6.827, 3.956, 17.647], [10.481, 0.844, 19.446], [2.74, 4.412, 21.735], [0.262, 6.157, 23.495], [5.633, 1.004, 19.315], [0.215, 0.913, 21.537], [4.21, 0.906, 23.13], [2.768, 6.947, 15.284], [1.172, 0.961, 17.74], [7.993, 0.906, 21.742], [8.24, 2.558, 17.237], [3.064, 2.658, 23.546], [3.064, 6.16, 23.55], [5.475, 0.126, 14.263], [1.778, 4.922, 12.77], [0.13, 3.173, 12.579], [9.492, 9.394, 13.466], [2.223, 5.452, 10.838], [9.288, 6.789, 15.852], [9.172, 0.734, 16.538], [10.024, 7.715, 19.286], [4.353, 3.178, 19.048], [4.223, 9.393, 15.263], [0.663, 5.301, 14.568], [4.067, 5.344, 10.814], [1.207, 3.856, 15.854], [3.359, 3.37, 16.368], [4.117, 0.971, 12.194], [7.247, 2.341, 15.411], [5.058, 4.672, 16.285], [5.59, 9.569, 11.507], [3.768, 0.705, 18.557], [8.818, 4.98, 14.691]]}, "structure_after_r2SCAN": {"cell_angstrom": [10.5, 10.5, 29.0], "elements": "O Si Si O O Si Si O O Si O O O O O O Si Si O O O O O Si O O O O O Si O O Si Si Si O O O O O Si O Si O O Si O Si O O O O O O Si Si Si O Si O Si O O O O O Si Si Si O O O O O O O Hf O O Hf Hf O Hf O Hf O O Hf O O O Hf O O Hf O Hf O O Hf O O O O Hf O O O Hf Hf O O O Hf O Hf O Hf O O O Hf O Hf O Hf O O O Hf O O Hf O O Hf O Hf O O O Hf O O O Mg O Mg O O O Ce O Mg O Ce Mg O O O Ce O O Ce", "tags": "01110110100100100000110011110000010110001101001101000110001101001101100012212112121121211212222111121122221221122221211121122112121112212211212211111111111111111111", "positions_angstrom": [[3.617, 1.126, 7.571], [9.828, 2.947, 11.108], [7.102, 1.98, 11.12], [7.628, 0.883, 10.056], [2.63, 7.328, 5.745], [7.557, 6.767, 11.764], [2.863, 1.83, 11.668], [6.095, 4.151, 5.982], [9.869, 0.675, 13.737], [1.507, 3.139, 6.367], [9.418, 0.23, 6.198], [1.873, 8.193, 10.193], [2.141, 4.634, 6.128], [0.182, 6.115, 6.19], [5.965, 2.92, 10.394], [10.441, 2.784, 6.035], [6.279, 2.517, 6.172], [1.749, 6.162, 6.521], [7.219, 9.412, 7.05], [8.988, 1.961, 8.121], [1.566, 1.066, 12.265], [10.166, 4.169, 10.132], [2.459, 2.173, 5.471], [8.832, 9.543, 7.151], [3.705, 5.737, 13.009], [5.914, 6.903, 11.35], [7.97, 9.11, 14.75], [8.052, 6.575, 13.248], [9.32, 8.074, 6.755], [2.61, 7.685, 8.84], [4.846, 8.746, 6.511], [6.202, 2.205, 7.771], [6.778, 5.261, 6.972], [0.531, 1.668, 13.317], [9.443, 6.507, 7.126], [10.122, 1.526, 10.384], [6.6, 1.253, 12.424], [1.699, 2.822, 7.962], [9.465, 6.393, 8.758], [7.808, 2.2, 5.72], [3.201, 7.182, 13.562], [7.809, 8.27, 11.105], [3.26, 8.761, 6.288], [1.73, 7.308, 12.778], [5.09, 1.649, 5.455], [9.194, 1.832, 6.496], [2.85, 1.655, 10.044], [0.891, 7.897, 11.468], [9.324, 9.931, 8.65], [8.104, 5.59, 10.802], [3.969, 6.852, 9.154], [2.619, 8.9, 7.766], [6.53, 4.688, 8.472], [9.42, 5.462, 18.758], [5.364, 0.192, 12.637], [3.077, 2.262, 8.598], [6.088, 8.315, 7.418], [6.265, 6.781, 6.927], [9.601, 5.692, 10.179], [2.954, 3.349, 12.117], [3.602, 1.123, 5.94], [8.276, 2.986, 11.56], [8.343, 5.433, 6.627], [1.749, 6.509, 8.128], [10.454, 6.555, 11.205], [4.127, 8.44, 13.398], [5.746, 3.326, 8.849], [9.073, 0.877, 9.32], [6.231, 8.408, 10.634], [5.972, 8.356, 9.05], [3.092, 10.142, 5.438], [4.138, 3.494, 8.698], [1.199, 1.941, 14.784], [0.218, 7.651, 21.424], [0.266, 9.402, 23.379], [6.805, 5.583, 15.368], [1.632, 9.4, 21.904], [-0.049, 9.079, 11.842], [6.783, 2.361, 19.845], [6.881, 2.393, 21.923], [2.602, 9.178, 18.03], [5.47, 0.648, 21.434], [0.82, 7.168, 15.562], [9.393, 9.49, 19.122], [9.473, 4.144, 23.015], [5.847, 8.945, 16.184], [8.325, 9.398, 23.444], [0.326, 4.175, 19.277], [1.258, 5.873, 19.805], [7.992, 4.143, 21.636], [1.503, 2.312, 19.796], [6.881, 5.894, 21.922], [3.068, 9.398, 23.439], [8.327, 5.898, 23.444], [1.632, 2.399, 21.902], [6.423, 9.48, 19.78], [5.89, 7.694, 19.119], [9.53, 3.491, 16.061], [1.016, 7.772, 17.437], [6.884, 9.395, 21.918], [2.475, 9.76, 16.066], [1.499, 9.5, 19.716], [5.511, 2.394, 23.395], [5.465, 4.143, 21.436], [1.631, 5.9, 21.904], [2.747, 7.65, 21.62], [4.086, 7.974, 18.423], [7.996, 7.645, 21.631], [9.471, 7.646, 23.014], [5.805, 4.125, 19.265], [4.781, 4.966, 17.725], [5.467, 7.639, 21.436], [8.326, 2.393, 23.448], [9.473, 0.647, 23.013], [5.512, 5.892, 23.395], [7.308, 7.51, 15.879], [0.216, 4.149, 21.423], [6.97, 0.135, 15.632], [6.721, 0.831, 17.578], [0.226, 8.885, 14.848], [0.268, 2.399, 23.38], [0.502, 0.172, 15.724], [7.43, 7.535, 17.824], [4.214, 4.147, 23.017], [5.51, 9.396, 23.385], [2.751, 2.185, 18.088], [6.536, 5.918, 19.844], [2.749, 0.648, 21.618], [1.453, 3.787, 17.676], [4.214, 7.646, 23.017], [9.528, 2.314, 18.857], [6.96, 3.753, 17.651], [10.519, 0.563, 19.362], [2.745, 4.152, 21.62], [0.267, 5.898, 23.381], [5.592, 0.801, 19.26], [0.22, 0.653, 21.422], [4.216, 0.646, 23.015], [2.793, 7.038, 15.139], [1.146, 0.718, 17.633], [7.998, 0.646, 21.628], [8.294, 2.323, 17.264], [3.069, 2.399, 23.431], [3.068, 5.901, 23.436], [5.436, 0.053, 14.233], [1.774, 4.881, 12.729], [0.075, 3.116, 12.574], [9.396, 9.294, 13.386], [2.184, 5.387, 10.774], [9.278, 6.65, 15.75], [9.098, 0.592, 16.374], [10.031, 7.425, 19.183], [4.379, 2.635, 19.127], [4.159, 9.255, 15.15], [0.731, 5.174, 14.556], [4.037, 5.345, 10.776], [1.224, 3.65, 15.789], [3.476, 2.808, 16.287], [4.054, 0.958, 12.234], [6.96, 2.294, 15.445], [5.347, 3.892, 16.066], [5.567, 9.612, 11.424], [3.789, 0.319, 18.396], [8.834, 4.849, 14.663]]}, "run_times": ["melt and quench of 2 cells with the learned potential PET-MAD, 64 runs (164 atoms): 2,116 to 5,305 s each on 4 vCPUs (AMD EPYC, Intel Xeon).", "r²SCAN relaxation, 128 runs (164 atoms): 418 to 20,547 s each on 16 vCPUs (AMD EPYC, Intel Xeon).", "HSE06 single point, 4 runs (164 atoms): 503 to 865 s each on 16 vCPUs (AMD EPYC, Intel Xeon)."]}